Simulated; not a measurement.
{"formula": "Rb2NaAgSe2", "space_group": "Ibam", "property": "orbital make-up of the electronic states", "method": {"name": "r²SCAN+rVV10, with Löwdin's projections of the states", "program": "our DFT code", "known_error": "In our tests on 61 crystals, our DFT code and VASP agreed within 0.05 eV on a centre and 1 point on a share nine times in ten, but another choice of orbitals often changes a share by 10 to 60% of itself, and typically moves a centre by 0.1 eV, or by 0.3 for an early metal's d and 0.7 for a metal's p."}, "notes": ["Our DFT code projects the states on free atoms' orbitals, made orthogonal by Löwdin's method, and our own script averages over energy, so counts and shares are approximate.", "A shell's centre is the mean energy of the middle 80% of its filled states, over all its element's atoms, and its marks are the means around their 10% and 90% points. Its count includes its share of the bonds, so a formally empty shell has one too.", "Energies are from the valence-band top, and states are counted down to −12 eV, or −17 for Rb 4p and Se 4p. A shell may have gaps between its marks, so its centre is a mean and needn't be a level. Weight in a distant band can pull a mark far out, and the centre too.", "The shares of the highest filled and the lowest empty state are means over any states that are degenerate with them. Those within 0.3 eV can differ, since a flatter band nearby can outweigh that state.", "These states are calculated without spin–orbit coupling, which would split Rb 4p and Se 4p.", "The remaining notes are on the crystal's structure and ground state.", "r²SCAN+rVV10 puts Cu's and Ag's filled d levels too high, so such a compound's gap is typically 0.6 to 1.1 eV too narrow, and can close."], "caution": "Some of these results are doubtful; see the notes after them.", "values": {"filled_shells": {"Rb 4p": {"electrons_per_atom": 6.0, "centre_eV": -11.14, "lower_mark_eV": -11.6, "upper_mark_eV": -10.9}, "Ag 4d": {"electrons_per_atom": 9.9, "centre_eV": -3.07, "lower_mark_eV": -3.6, "upper_mark_eV": -1.3}, "Se 4p": {"electrons_per_atom": 5.3, "centre_eV": -1.4, "lower_mark_eV": -3.2, "upper_mark_eV": -0.4}}, "shares_within_0.3_eV_of_the_valence_band_top_percent": {"Se 4p": 80, "Ag 4d": 17, "the rest": 4}, "shares_within_0.3_eV_of_the_conduction_band_bottom_percent": {"Se 4p": 9, "the rest": 91}, "shares_of_the_highest_filled_state_percent": {"Se 4p": 83, "Ag 4d": 16, "the rest": 2}, "shares_of_the_lowest_empty_state_percent": {"Se 4p": 4, "the rest": 96}}, "structure": {"cell": {"a": 6.673, "b": 15.523, "c": 6.655}, "sites": [["Rb", "8j", 0.2441, 0.3284, 0], ["Na", "4a", 0, 0, 0.25], ["Ag", "4b", 0.5, 0, 0.25], ["Se", "8j", 0.2412, 0.6025, 0]], "relaxed_in": "r²SCAN+rVV10", "starting_structure": "a calculated one from the Alexandria database"}, "ground_state": {"method": "r²SCAN+rVV10", "program": "our DFT code", "energy_above_hull_meV_per_atom": 13, "magnetic_order": "none"}, "notes_on_the_results": {"notes": ["The highest energy at which Rb 4p holds most of the states is −10.75 eV, and the next band begins 6.90 eV above that.", "The rest of the states lies in shells that aren't named, such as most elements' outer s, or in no orbital, as between the atoms. At the conduction-band bottom it is so large that the named shells are a poor description. Most metals' empty p shells aren't projected on, so their neighbours' counts and shares take in part of that weight."]}, "run_times": {"this_property": ["Our DFT code, r²SCAN+rVV10 single point with density of states (12 atoms, 4×4×4 k-mesh, 9×9×9 k-mesh for the density of states): 39 s on 16 vCPUs (Intel Xeon)."]}}